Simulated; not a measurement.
{"formula": "GaTi4Se4S4", "space_group": "F-43m", "property": "magnetic ground state among collinear orders", "method": {"name": "r²SCAN", "program": "dft", "known_error": "On insulators without a U in our tests, it told rightly whether a magnet has a net moment or is an antiferromagnet in 124 of 135, missed measured ordered moments by 0.4 μB on average, and gave an order to 9 of 22 that really have none. Its competing phases and elements may have used any of our builds. Put on one zero, their energies agreed within 0.13 meV per atom in nine of ten, but about one magnetic run in fifty ended in another state."}, "notes": ["The moments are spins alone, and a site's is that within a sphere whose radius is about 0.4 of its atom's shortest bond."], "caution": "Some of these results are doubtful; see the notes after them.", "structure": {"cell": {"a": 10.363}, "sites": [["Ga", "4a", 0, 0, 0], ["Ti", "16e", 0.3925, 0.3925, 0.3925], ["Se", "16e", 0.134, 0.134, 0.134], ["S", "16e", 0.6208, 0.6208, 0.6208]], "relaxed_in": "r²SCAN", "starting_structure": "a calculated one, made by putting other elements into a structure from the Materials Project or the Crystallography Open Database and relaxing it with the learned potential PET-OMat"}, "values": {"magnetic_order": "antiferromagnetic", "kind_of_order_is_decided_in_this_method": true, "net_moment_μB_per_formula_unit": 0.0, "site_moments_μB": {"Ti": [0.52, -0.52]}, "list_of_orders": [{"order": "the ground state's order (spins opposed in none of the Ti–Ti pairs at 3.15 Å, 2/3 at 4.18 Å and 2/3 at 6.37 Å)", "energy_meV_per_magnetic_atom": -8.7}, {"order": "parallel spins", "energy_meV_per_magnetic_atom": 0}, {"order": "spins opposed in 2/3 of the Ti–Ti pairs at 3.15 Å, 2/3 at 4.18 Å and 2/3 at 6.37 Å (0.4 μB on Ti)", "energy_meV_per_magnetic_atom": 50}, {"order": "spins opposed in 2/3 of the Ti–Ti pairs at 3.15 Å, 2/3 at 4.18 Å and 1/3 at 6.37 Å (0.4 μB on Ti)", "energy_meV_per_magnetic_atom": 50}]}, "ground_state": {"method": "r²SCAN", "program": "dft", "energy_above_hull_meV_per_atom": 11}, "notes_on_the_results": {"notes": ["By their coarse meshes of k-points, the list's energies can be several meV off.", "Spins are parallel out to 3.15 Å, and opposed in 2/3 of the Ti–Ti pairs at 4.18 Å. The spins form (100) layers 2.2 to 3.0 Å apart, two up and two down.", "This is the lowest state found from seven collinear starts. The list's distances and energies, per Ti, are from rougher runs with fewer k-points, on the structure relaxed from parallel spins. With the full k-points, and relaxed only where that promised a gain, this state lies 8.0 meV per Ti below parallel spins. Relaxing this order promised next to no gain, so its structure is the one to which the parallel start relaxed. The list leaves out further states, from +51 up.", "Calculated moments can open a gap as narrow as this crystal's in one that is really a metal, as r²SCAN's do in TaSe₂, though a real gap may also be wider."]}}